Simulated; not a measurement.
{"formula": "Ac5Ru2O12", "space_group": "C2/m", "property": "relaxed structure and formation energy", "method": {"name": "r²SCAN", "program": "dft", "known_error": "On oxides and halides in our tests, it missed measured formation enthalpies by 0.07 eV per atom and volumes by 1% on average."}, "notes": ["A learned potential took the relaxation's first steps, and DFT finished it. No distortion of lower symmetry was looked for, except any that an order of spins or orbitals brings, so the crystal may be unstable against one.", "The values with spin–orbit coupling rest on a further run, with no atom moved and the spins started along c. All the others leave it out.", "The hull is built from a list of measured and predicted phases of these elements, in the same method. Most of those were relaxed by a learned potential and then loosely by DFT, which in a few left the potential's cell as it was.", "In our tests the cohesive energies of 22 transition metals missed by 0.4 eV per atom on average, and a compound carries its elements' errors in proportion.", "A label such as Ac1 counts that element's sites, in the structure's order.", "The formation energy is relative to fcc Ac, hcp Ru and O₂ molecules.", "Our list of phases has no other structure of this formula, so none was compared.", "Actinium has no stable isotope, so this crystal is radioactive.", "Its gap is called direct or indirect in the zone of the magnetic cell, which is twice as large as the crystal's primitive cell and folds its bands.", "The magnetic orders were compared without spin–orbit coupling, which is strong on Ru, and can change which is lowest.", "r²SCAN can choose the wrong magnetic order, or give one to a crystal that really has none."], "caution": "Some of these results are doubtful; see the notes after them.", "values": {"formation_energy_eV_per_atom": -2.872, "energy_above_hull_meV_per_atom": 0, "cohesive_energy_eV_per_atom": 6.26, "band_gap_eV": 1.06, "gap_is_direct": true, "least_direct_gap_eV": 1.06, "density_g_per_cm3": 8.05, "volume_Å3_per_atom": 16.61, "magnetic_order": "antiferromagnetic", "kind_of_order_is_decided_in_this_method": true, "net_moment_μB_per_formula_unit": 0.0, "formation_energy_with_spin_orbit_eV_per_atom": -2.87, "band_gap_with_spin_orbit_eV": 1.03, "dimensions_of_bonding": 3, "is_polar": false, "nearest_neighbours_Å": {"Ru–O": 1.94, "Ac–O": 2.5}, "neighbours": {"Ac1": "6 O (4 at 2.51 and 2 at 2.64 Å) [AcO₆ octahedron, angles 75 to 105°]", "Ac2 and Ac3": "7 O at 2.50 to 2.64 Å", "Ru": "6 O (2 at 1.94, 2 at 2.01 and 2 at 2.07 Å) [RuO₆ octahedron, angles 76 to 98°]", "O1": "2 Ru at 2.01 Å (92° apart) and 1 Ac at 2.64 Å", "O2": "2 Ru at 2.07 Å (104° apart) and 2 Ac at 2.54 and 2.55 Å", "O3": "1 Ru at 1.94 Å and 3 Ac (1 at 2.53, 1 at 2.62 and 1 at 2.64 Å)", "O4": "4 Ac (1 at 2.50, 1 at 2.51 and 2 at 2.52 Å)"}, "shortest_distances_of_other_pairs_Å": {"Ru–Ru": 2.88, "Ac–Ru": 3.58, "Ac–Ac": 3.88}, "lowest_mixture_of_other_formulas": [{"formula": "Ac3RuO7", "space_group": "Cmcm", "share_of_atoms": 0.579, "formation_energy_eV_per_atom": -2.918, "structure_is_by_analogy": true}, {"formula": "Ac2RuO5", "space_group": "I4/m", "share_of_atoms": 0.421, "formation_energy_eV_per_atom": -2.787, "structure_is_by_analogy": true}], "energy_above_that_mixture_meV_per_atom": -9}, "structure": {"cell": {"a": 13.33, "b": 6.148, "c": 8.067, "beta": 107.31}, "sites": [["Ac", "2a", 0, 0, 0], ["Ac", "4i", 0.3095, 0, 0.6641], ["Ac", "4i", 0.3124, 0, 0.1466], ["Ru", "4h", 0, 0.2345, 0.5], ["O", "4i", 0.0008, 0, 0.6735], ["O", "4i", 0.4991, 0, 0.6566], ["O", "8j", 0.1525, 0.2517, 0.5744], ["O", "8j", 0.1558, 0.2496, 0.0805]], "relaxed_in": "r²SCAN", "before_relaxation": {"source": "a calculated one from the Alexandria database", "space_group": "C2/m", "cell": {"a": 13.382, "b": 6.193, "c": 8.101, "beta": 107.38}, "sites": [["Ac", "2a", 0, 0, 0], ["Ac", "4i", 0.3102, 0, 0.6652], ["Ac", "4i", 0.3119, 0, 0.146], ["Ru", "4h", 0, 0.234, 0.5], ["O", "4i", 0.0008, 0, 0.6762], ["O", "4i", 0.4992, 0, 0.6604], ["O", "8j", 0.154, 0.2524, 0.5752], ["O", "8j", 0.1557, 0.2497, 0.08]]}}, "notes_on_the_results": {"notes": ["Through its 6 O, Ac1 shares edges with 2 Ac, and corners with 8 Ac (Ac–O–Ac 119 to 122°) and 4 Ru. Through its 7 O, Ac2 shares edges with 6 Ac and 2 Ru, and corners with 3 Ac and 2 Ru. Through its 7 O, Ac3 shares edges with 7 Ac and 2 Ru, and corners with 3 Ac. Through its 6 O, Ru shares edges with 4 Ac and 2 Ru, and corners with 4 Ac.", "Without a U, the gap in r²SCAN of a compound with moments on an open d shell can be several times too narrow."]}, "run_times": {"relaxation_and_ground_state": ["The learned potential PET-MAD, first guess at the structure, which DFT may not use (19 atoms): 13 s on 4 vCPUs (AMD EPYC).", "r²SCAN single point, 2 runs (19 atoms): 45 s (72 k-points, light settings) and 90 s (36 k-points, spin-polarised) on 4 vCPUs (Intel Xeon).", "r²SCAN single point, 20 runs (spin-polarised): from 19 s (38 atoms, 36 k-points, light settings) to 2.9 min (38 atoms, 72 k-points) on 16 vCPUs, summing to 22 min.", "r²SCAN relaxation, 3 runs (spin-polarised): from 3.3 min (38 atoms, 18 k-points, 6 steps) to 14 min (19 atoms, 135 k-points, 7 steps) on 16 vCPUs (Intel Xeon), summing to 28 min.", "r²SCAN single point with band energies, 3 runs (38 atoms, spin-polarised): from 81 s (12 k-points, bands at 14 k-points) to 11 min (60 k-points, bands at 78 k-points) on 16 vCPUs (Intel Xeon), summing to 17 min.", "r²SCAN+SOC single point with band energies (38 atoms, 12 k-points, bands at 14 k-points): 16 min on 16 vCPUs (Intel Xeon).", "Together these used 22 vCPU-hours."]}}